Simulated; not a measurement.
{"formula": "Y4RhSe2S", "space_group": "P2/m", "property": "orbital make-up of the electronic states", "method": {"name": "r²SCAN, with Löwdin's projections of the states", "program": "our DFT code", "known_error": "In our tests on 61 crystals, our DFT code and VASP agreed within 0.05 eV on a centre and 1 point on a share nine times in ten, but another choice of orbitals often changes a share by 10 to 60% of itself, and typically moves a centre by 0.1 eV, or by 0.3 for an early metal's d and 0.7 for a metal's p."}, "notes": ["Our DFT code projects the states on free atoms' orbitals, made orthogonal by Löwdin's method, and our own script averages over energy, so counts and shares are approximate.", "A shell's centre is the mean energy of the middle 80% of its filled states, over all its element's atoms, and its marks are the means around their 10% and 90% points. Its count includes its share of the bonds, so a formally empty shell has one too.", "Energies are from the Fermi level, and states are counted down to −12 eV, or −17 for Y 4d, Se 4p and S 3p. A shell may have gaps between its marks, so its centre is a mean and needn't be a level. Weight in a distant band can pull a mark far out, and the centre too.", "Densities of states are of both spins, and are converged to about 5%, except beside narrow peaks and in dips. Those at the Fermi level are averaged over about 0.1 eV, so beside a steep edge they take in its tail.", "The rest of the states lies in shells that aren't named, such as most elements' outer s, or in no orbital, as between the atoms. Most metals' empty p shells aren't projected on, so their neighbours' counts and shares take in part of that weight.", "The d shell of Y is wide enough to take in part of the neighbours' states, so its weight in the filled states and at the Fermi level can be too high.", "These states are calculated without spin–orbit coupling, which would split Se 4p."], "values": {"filled_shells": {"Y 4d": {"electrons_per_atom": 2.0, "centre_eV": -3.13, "lower_mark_eV": null, "upper_mark_eV": -0.2}, "Rh 4d": {"electrons_per_atom": 8.4, "centre_eV": -2.6, "lower_mark_eV": -3.2, "upper_mark_eV": -2.2}, "Se 4p": {"electrons_per_atom": 4.7, "centre_eV": -4.58, "lower_mark_eV": -5.7, "upper_mark_eV": -3.3}, "S 3p": {"electrons_per_atom": 4.7, "centre_eV": -5.15, "lower_mark_eV": -6.0, "upper_mark_eV": -4.0}}, "states_at_the_fermi_level_per_eV_per_atom": 0.62, "mean_states_per_eV_per_atom_in_ranges_from_the_fermi_level": {"−1.5 to 0 eV": 0.25, "−0.3 to 0 eV": 0.67, "0 to 0.3 eV": 0.55, "0 to 1.5 eV": 0.5}, "shares_at_the_fermi_level_percent": {"Y 4d": 75, "Rh 4d": 6, "Se 4p": 3, "S 3p": 1, "the rest": 14}, "states_at_the_fermi_level_per_eV_per_atom_of_its_element": {"Y 4d": 0.94, "Rh 4d": 0.29, "Se 4p": 0.084, "S 3p": 0.066}}, "structure": {"cell": {"a": 7.062, "b": 3.974, "c": 7.103, "beta": 109.2}, "sites": [["Y", "2m", 0.2517, 0, 0.7677], ["Y", "2n", 0.2324, 0.5, 0.2239], ["Rh", "1a", 0, 0, 0], ["Se", "1f", 0, 0.5, 0.5], ["Se", "1g", 0.5, 0, 0.5], ["S", "1e", 0.5, 0.5, 0]], "relaxed_in": "r²SCAN", "starting_structure": "a calculated one from the Alexandria database"}, "ground_state": {"method": "r²SCAN", "program": "our DFT code", "energy_above_hull_meV_per_atom": 30, "magnetic_order": "none"}, "notes_on_the_results": {"notes": ["Part of Y 4d lies far down, among the s bands, which pull its lower mark down to −8.8 eV, so that isn't given as a value.", "Within 1.5 eV of the Fermi level the density of states, per eV and atom and averaged over about 0.1 eV, is highest (0.69) at −0.15 eV. It stays above half of that from −0.53 to +0.62 eV. Unaveraged, it is under 0.002, as in a gap or a very light band, from about −1.52 to −0.97 eV."]}, "run_times": {"this_property": ["Our DFT code, r²SCAN single point with density of states (8 atoms, 324 k-points, 1,700-point k-mesh for the density of states): 22 s on 16 vCPUs (AMD EPYC)."]}}